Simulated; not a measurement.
{"formula": "Cs3AuHCl", "space_group": "P2_1/m", "property": "electric field gradients and quadrupole couplings", "method": {"name": "r²SCAN+rVV10", "program": "dft", "known_error": "These runs use's own PAW data, which differ from the ground state's."}, "notes": ["The gradients are for atoms at rest. Vzz is the tensor's principal value of largest size. A coupling is the size of eQVzz/h, for the isotope's tabulated quadrupole moment Q (Stone, IAEA, INDC(NDS)-0833, 2021). A site's number counts its element's sites in the structure's order.", "Spin–orbit coupling is left out, which can move the gradients at and beside Au. In our tests it moved some heavy elements' by next to nothing, and Bi's in Bi₂Se₃ by over half.", "Our tests had no ²H.", "The remaining notes are on the crystal's structure and ground state.", "In our tests on compounds of Rh, Ir, Pd, Pt or Au with oxygen or a halogen, the gap in r²SCAN+rVV10 was typically 30 to 50% narrower than HSE06's, which may itself be too wide."], "caution": "Some of these results are doubtful; see the notes after them.", "structure": {"cell": {"a": 8.334, "b": 4.699, "c": 12.398, "beta": 102.48}, "sites": [["Cs", "2e", -0.061, 0.25, 0.324], ["Cs", "2e", 0.2762, 0.25, 0.9841], ["Cs", "2e", 0.4517, 0.25, 0.3288], ["Au", "2e", 0.8518, 0.25, 0.8212], ["H", "2e", 0.625, 0.25, 0.1398], ["Cl", "2e", 0.2626, 0.25, 0.5516]], "relaxed_in": "r²SCAN+rVV10", "starting_structure": "a calculated one from the Alexandria database"}, "values": {"sites": {"Cs1": {"Vzz_1e21_V_per_m2": -3.72, "asymmetry": 0.73, "isotope": "133Cs", "quadrupole_coupling_size_MHz": 0.308, "highest_NQR_line_MHz": 0.062}, "Cs2": {"Vzz_1e21_V_per_m2": 2.77, "asymmetry": 0.69, "isotope": "133Cs", "quadrupole_coupling_size_MHz": 0.23, "highest_NQR_line_MHz": 0.047}, "Cs3": {"Vzz_1e21_V_per_m2": -4.99, "asymmetry": 0.15, "isotope": "133Cs", "quadrupole_coupling_size_MHz": 0.414, "highest_NQR_line_MHz": 0.089}, "Au": {"Vzz_1e21_V_per_m2": 0.65, "asymmetry": 0.89, "Vzz_axis": "at 51° to its shortest bond (to Cs)", "isotope": "197Au", "quadrupole_coupling_size_MHz": 8.65, "highest_NQR_line_MHz": 4.86}, "H": {"Vzz_1e21_V_per_m2": -0.027, "asymmetry": 0.82, "isotope": "2H", "quadrupole_coupling_size_MHz": 0.0019, "highest_NQR_line_MHz": 0.0018}, "Cl": {"Vzz_1e21_V_per_m2": 0.16, "asymmetry": 0.43, "isotope": "35Cl", "quadrupole_coupling_size_MHz": 0.317, "highest_NQR_line_MHz": 0.163}}}, "ground_state": {"method": "r²SCAN+rVV10", "program": "dft", "energy_above_hull_meV_per_atom": 67, "magnetic_order": "none"}, "notes_on_the_results": {"notes": ["By Löwdin's projections in the DFT code, Au's d orbitals hold 9.83 electrons, and dxy + dx²−y² − (dxz + dyz)/2 − dz² is 0.00, with z along the axis of Vzz. These counts move charge from anions to cations, so they compare only between sites with like neighbours, and to about 0.03 electron. A positive imbalance makes Vzz more positive, but uneven p orbitals, which aren't counted, often outweigh it.", "The gradient at Au is less sure than the known error says. Those of linear gold(I) were 11 to 38% too small, and those of square-planar gold(III) up to 1.9 mm/s off, most of all where the measured one is near zero.", "Where the asymmetry is near 1, Vzz's sign and axis say little.", "The remaining notes are on the crystal's structure and ground state.", "The crystal's relaxation moved far from the starting structure."]}, "run_times": {"this_property": ["r²SCAN+rVV10 single point with electric field gradients (12 atoms, 80 k-points): 45 s on 4 vCPUs (Intel Xeon).", "r²SCAN+rVV10 single point (12 atoms, 80 k-points): 17 s on 16 vCPUs (Intel Xeon).", "Together these used 7.5 vCPU-minutes."]}}